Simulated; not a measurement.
{"formula": "NiRhTaO6", "space_group": "P4_2nm", "property": "lattice thermal conductivity", "of": {"temperature_K": 300}, "method": {"name": "the phonons' Boltzmann equation with three-phonon, four-phonon and isotope scattering but none by spins, and wave-like tunnelling between branches, on forces from r²SCAN+U", "program": "The DFT code, phono3py 4.13 and FourPhonon 1.3, with our own scripts for the force constants", "known_error": "In our test of r²SCAN near 300 K on 44 crystals that are bonded in three dimensions, it lay typically 13% above single crystals' measured values and 50% above polycrystals', and one in ten was off by a factor of 2. None of those was a metal or a magnet, or held hydrogen."}, "notes": ["The crystal is taken as perfectly ordered, and any mixing of its elements on one kind of site, as in a solid solution, would usually lower the conductivity, and greatly if their masses differ widely.", "The conductivity is a mean over directions, for the perfect lattice as it is at 0 K, whether or not that survives to this temperature.", "The force constants were fitted to the forces in 40 randomly displaced supercells, with Born charges found by perturbation theory with PBEsol+U, on the crystal as relaxed in that, with a U of 6.2 eV on Ni and 3.5 eV on Rh.", "The forces are those of the antiferromagnetic state that was calculated, at 0 K. Heat that the spins carry is left out, and so is their scattering of phonons. That scattering would lower the lattice's part, above all where the spins are disordered. In our test at 300 K, MnF₂, MnO and MnTe, and NiO and Fe₂O₃ with a U, came out at 0.7 to 1.4 times their measured conductivities, but Cr₂O₃ at 3.4 times.", "The strongest bonds set the cubic forces' share, which says little of a loosely held atom.", "The carriers' medians are weighted by the heat that each mode carries, and that of the free path needn't be the product of the other two. These medians follow whichever modes still carry the heat, so more scattering can raise them.", "Branches are counted from the lowest at each wavevector.", "The phonons' mesh has 405 wavevectors, and a listed mode's share of the heat is that of all its equivalent wavevectors together. The modes nearest Γ also stand for the longer waves that the mesh misses, so their shares, and those of the lowest frequencies, depend on the mesh.", "Tunnelling between branches is in the conductivity, and is left out of the shares of the heat and of the medians.", "The heat capacity and the diffusivity too are the vibrations' alone.", "Wavevectors q are in the reciprocal axes of the conventional cell.", "The values leave out spin–orbit coupling.", "The remaining notes are on the crystal's structure and ground state.", "The magnetic orders were compared without spin–orbit coupling, which is strong on Rh, and can change which is lowest.", "r²SCAN+U can choose the wrong magnetic order, or give one to a crystal that really has none."], "caution": "The crystal's structure or ground state is in some doubt; see the notes after the results.", "structure": {"cell": {"a": 4.615, "c": 9.118}, "sites": [["Ni", "2a", 0, 0, 0], ["Rh", "2a", 0, 0, 0.3345], ["Ta", "2a", 0, 0, 0.6662], ["O", "4c", 0.1942, 0.1942, 0.5011], ["O", "4c", 0.1971, 0.1971, 0.1715], ["O", "4c", 0.207, 0.207, 0.8279]], "relaxed_in": "r²SCAN+U (U = 2.4 eV on Ni)", "starting_structure": "a calculated one from the Alexandria database"}, "values": {"conductivity_W_per_m_K": 6.1, "conductivity_by_axis_W_per_m_K": {"a": 5.8, "b": 5.8, "c": 6.7}, "isotopically_pure_conductivity_W_per_m_K": 6.1, "conductivity_in_100_nm_grains_W_per_m_K": 3.7, "conductivity_by_axis_within_one_100_nm_grain_W_per_m_K": {"a": 3.8, "b": 3.8, "c": 3.6}, "frequency_below_which_heat_is_carried_in_100_nm_grains_cm-1": {"50%": 90, "90%": 253}, "percent_of_heat_by_the_lowest_three_branches_in_100_nm_grains": 50, "lattice_thermal_diffusivity_mm2_per_s": 2.1, "isochoric_heat_capacity_MJ_per_m3_K": 2.89, "heat_carriers": {"median_free_path_nm": 68, "median_speed_km_per_s": 3.4, "median_lifetime_ps": 18, "percent_of_heat_capacity_that_carries_half_the_heat": 0.35}, "frequency_below_which_heat_is_carried_cm-1": {"50%": 64, "90%": 201}, "percent_of_heat_by_frequency_cm-1": {"0 to 50": 39, "50 to 100": 34, "100 to 150": 12, "150 to 200": 5, "200 to 250": 4, "250 to 300": 2, "over 300": 4}, "percent_of_heat_by_branch": {"1": 22, "2": 16, "3": 28, "4": 4, "5": 10, "6": 2, "7 to 54": 16}, "modes_that_carry_the_most_heat": [{"branch": 3, "at": "q = (1/9, 0, 1/5)", "equivalent_wavevectors": 8, "frequency_cm-1": 70, "speed_km_per_s": 5.9, "lifetime_ps": 20, "percent_of_heat": 8.3}, {"branch": 3, "at": "q = (1/9, 0, 0)", "equivalent_wavevectors": 4, "frequency_cm-1": 47, "speed_km_per_s": 5.7, "lifetime_ps": 35, "percent_of_heat": 7.9}, {"branch": 1, "at": "q = (1/9, 0, 0)", "equivalent_wavevectors": 4, "frequency_cm-1": 28, "speed_km_per_s": 3.4, "lifetime_ps": 72, "percent_of_heat": 5.7}, {"branch": 3, "at": "q = (0, 0, 1/5)", "equivalent_wavevectors": 2, "frequency_cm-1": 51, "speed_km_per_s": 6.8, "lifetime_ps": 38, "percent_of_heat": 5.4}, {"branch": 2, "at": "q = (0, 0, 1/5)", "equivalent_wavevectors": 2, "frequency_cm-1": 26, "speed_km_per_s": 3.5, "lifetime_ps": 97, "percent_of_heat": 3.6}, {"branch": 1, "at": "q = (0, 0, 1/5)", "equivalent_wavevectors": 2, "frequency_cm-1": 26, "speed_km_per_s": 3.5, "lifetime_ps": 97, "percent_of_heat": 3.6}, {"branch": 2, "at": "q = (1/9, 0, 1/5)", "equivalent_wavevectors": 8, "frequency_cm-1": 46, "speed_km_per_s": 4.0, "lifetime_ps": 18, "percent_of_heat": 3.4}, {"branch": 1, "at": "q = (1/9, 0, 1/5)", "equivalent_wavevectors": 8, "frequency_cm-1": 34, "speed_km_per_s": 3.0, "lifetime_ps": 32, "percent_of_heat": 3.3}], "heat_capacity_weighted_anharmonic_linewidth_percent_of_frequency": 2.1, "cubic_forces_at_classical_thermal_displacements_percent_of_harmonic": 15, "four_phonon_percent_of_heat_carrying_phonons_scattering": 9, "tunnelling_percent_of_conductivity": 6}, "ground_state": {"method": "r²SCAN+U", "program": "dft", "energy_above_hull_meV_per_atom": 77, "magnetic_order": "antiferromagnetic"}, "notes_on_the_results": {"notes": ["The conductivity would be 11% higher without four-phonon scattering, and unchanged in the relaxation-time approximation.", "Our own correction for the longest sound waves, which phono3py's mesh samples poorly, gives 19% of the conductivity.", "The grains' walls are taken to scatter every phonon. The conductivity in grains includes 0.38 W/(m K) of tunnelling, which was calculated again with the walls' scattering added to the modes' widths. The values by axis within one grain include tunnelling.", "Tunnelling isn't calculated again for the mean values without four-phonon scattering and with one isotope of each element, but is held at 0.38 W/(m K).", "By the fitted force constants, the lowest optical mode at Γ is 72 cm⁻¹, moving the atoms mostly perpendicular to c, with 79% of its kinetic energy on Ta and 13% on Rh; and the lowest mode of the waves that double the cell, at Z, is 54 cm⁻¹, moving the atoms mostly perpendicular to c, with 65% of its kinetic energy on Ta and 18% on Rh. A mode can be low because its atoms are heavy, so these shares needn't show which atom is held most loosely.", "A separate calculation of its harmonic spectrum, by frozen waves, found no imaginary mode at its own wavevectors.", "The remaining notes are on the crystal's structure and ground state.", "The crystal has moments on Rh, which has no U, and in our tests on such compounds the gap in r²SCAN+U was typically a third of HSE06's."]}, "run_times": {"this_property": ["Drawing of randomly displaced supercells: 4 s on 4 vCPUs (AMD EPYC).", "r²SCAN+U single point, 42 runs (spin-polarised): from 2.5 min (108 atoms, 18 k-points) to 8.8 min (180 atoms, 16 k-points) on 16 vCPUs (AMD EPYC), summing to 3.7 h.", "r²SCAN+U single point, 2 runs (180 atoms, 48 k-points, spin-polarised): 9.2 to 12 min each on 32 vCPUs (AMD EPYC).", "PBEsol+U single point, 6 runs (36 atoms, 32 k-points, spin-polarised): 25 to 49 s each on 4 vCPUs (AMD EPYC), summing to 3.6 min.", "PBEsol+U single point, 2 runs (36 atoms, spin-polarised): 21 s (128 k-points) and 22 s (100 k-points) on 16 vCPUs (AMD EPYC).", "PBEsol+U search for the lowest filling of the orbitals (36 atoms, 9 k-points, spin-polarised, light settings): 60 s on 4 vCPUs (AMD EPYC).", "PBEsol+U relaxation (36 atoms, 75 k-points, spin-polarised, 8 steps): 37 s on 16 vCPUs (AMD EPYC).", "PBEsol+U single point with band energies, 2 runs (36 atoms, 100 k-points, spin-polarised): 42 s (bands at 9 k-points) and 43 s (bands at 39 k-points) on 16 vCPUs.", "PBEsol+U DFPT permittivity and Born charges with their ground state (36 atoms, 100 k-points, further k-points of its own for the field's response, spin-polarised): 79 s on 16 vCPUs (AMD EPYC).", "phono3py and FourPhonon, phonon Boltzmann transport with three-phonon scattering and randomly sampled four-phonon processes, after a fit of force constants to given forces (18 atoms, 405 three-phonon q-points): 2.6 min on 16 vCPUs (AMD EPYC).", "Together these used 72 vCPU-hours."]}}